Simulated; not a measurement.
{"formula": "Sc7Sb", "space_group": "Fm-3m", "property": "optical response and colour of a metal", "method": {"name": "r²SCAN", "program": "dft", "known_error": "In our tests on 21 metals, its reflectance near 633 nm missed the measured one by 4 percentage points in the median, but by 19 to 28 in copper, TiN and AuAl₂, and in an earlier test by 38 in VN."}, "notes": ["The spectrum is that of independent particles, without local fields or spin–orbit coupling. The free electrons' damping isn't calculated, but taken as 0.1 eV. The transitions between bands are smeared by 0.1 eV, and their lifetimes, which would smooth peaks and dips, are left out.", "A reflectance is a flat surface's at normal incidence, and the colour is that of its mirror reflection in daylight. They and ε are means over polarisations. The film is free-standing and has that mean ε, and the sunlight is AM1.5G. The sphere is far smaller than the wavelength, and a value for a range is a mean over photon energy.", "These are the figures of the magnetic order that is given, and can change much with that order. The plasma energy and colour can be far off if the moments are false.", "The lowest plasmon is taken as the first energy at which ε₁ rises through zero with an ε₂ under 2, or under 5 if that zero is sharp. The strongest peak of energy loss can lie far higher. Over 8 eV ε₁ often grazes zero, so the plasmon can be many eV wide, and another zero could have counted. Its energy hasn't been tested against measurement.", "The remaining notes are on the crystal's structure and ground state.", "r²SCAN can give a metal moments that are too large, or that the real one lacks, and can choose the wrong order."], "caution": "The crystal's structure or ground state is in some doubt; see the notes after the results.", "values": {"unscreened_plasma_energy_of_free_electrons_eV": 2.39, "lowest_plasmon_eV": 13.71, "interband_onset_eV": null, "reflectance_percent": {"450 nm": 52, "550 nm": 51, "633 nm": 56, "650 nm": 55}, "permittivity_at_633_nm": {"ε1": -3.5, "ε2": 17}, "interband_ε2": {"0.5 eV": 58, "0.75 eV": 46, "1 eV": 34, "1.25 eV": 27, "1.5 eV": 27, "2 eV": 17, "3 eV": 7.3, "5 eV": 5.3}, "plasmonic_quality_−ε1/ε2_at_633_nm": 0.2, "colour_CIELAB": {"L*": 78, "a*": 2, "b*": 2, "C*": 3}, "sunlight_absorbed_by_an_opaque_piece_percent": 43, "daylight_through_a_10_nm_film_percent": 31, "absorption_of_a_small_sphere_in_water_um2_per_um3": {"400 to 700 nm": 24, "700 to 1350 nm": 5.8}, "mean_interband_ε2_from_800_to_2500_nm": 37}, "structure": {"cell": {"a": 9.15}, "sites": [["Sc", "4a", 0, 0, 0], ["Sc", "24d", 0, 0.25, 0.25], ["Sb", "4b", 0.5, 0.5, 0.5]], "relaxed_in": "r²SCAN", "starting_structure": "a calculated one from the Alexandria database"}, "ground_state": {"method": "r²SCAN", "program": "dft", "energy_above_hull_meV_per_atom": 126, "magnetic_order": "ferromagnetic", "kind_of_order_is_decided_in_this_method": false}, "notes_on_the_results": {"notes": ["The mean ε₁ first rises through zero at 1.22 eV, but with an ε₂ of 27 that is too damped to count as a plasmon. The lowest zero that is sharp, or has little loss, is the plasmon at 13.71 eV.", "Up to 8 eV, the mean ε₂ of the transitions between bands has a local peak of 6.9 at 5.7 eV. It is already over 1 at 0.3 eV, the lowest energy that is looked at, so no onset is given. A clear window, in which it stays under 1 just above the plasmon, is looked for only where the plasmon lies under 5 eV.", "Between 0.5 and 5 eV, a small sphere of it in water absorbs with its most prominent peak at 2.88 eV, where its cross-section for each volume is 41 μm² per μm³ and ε is −2.2 + 7.3i. By 5 eV that cross-section has risen further, to 84. The sphere's plasmon needs ε₁ near −3.5 and a small ε₂.", "The remaining notes are on the crystal's structure and ground state.", "The magnetic order is undecided, since the lowest states are too close to rank with confidence."]}, "run_times": {"this_property": ["r²SCAN single point with independent-particle optics (8 atoms, 8×8×8 k-mesh, 137 bands, k·p interpolation between the k-points, spin-polarised): 92 s on 4 vCPUs (AMD EPYC)."]}}